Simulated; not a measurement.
{"formula": "SrCaN", "space_group": "R3m", "property": "Bader charges", "method": {"name": "r²SCAN+rVV10, with Bader's analysis of the density", "program": "our DFT code", "known_error": "In our tests on over 100 crystals, our DFT code's and VASP's mean charges of an element differed by 0.01 e in the median, and by about 0.3 e at most, in perchlorates, where our DFT code's match a calculation with all the electrons."}, "notes": ["A Bader charge is not an oxidation state: in a salt it's usually smaller, and in an alloy it also counts how the atoms share the space.", "Our own script averages the atoms' charges, and gives any maximum of the density on a bond between two like atoms of a non-metal or metalloid to those atoms.", "Electrons between the atoms, as in an electride, count as an atom's unless the density has a maximum there."], "structure": {"cell": {"a": 3.695, "c": 20.044}, "sites": [["Sr", "3a", 0, 0, 0], ["Ca", "3a", 0, 0, 0.4637], ["N", "3a", 0, 0, 0.737]], "relaxed_in": "r²SCAN+rVV10", "starting_structure": "a calculated one, made by putting other elements into a structure from the Materials Project or the Crystallography Open Database and relaxing it with the learned potential PET-OMat"}, "values": {"mean_charges_e": {"Sr": 1.1, "Ca": 0.94, "N": -2.04}, "mean_basin_volumes_Å3": {"Sr": 27.8, "Ca": 28.9, "N": 22.3}}, "ground_state": {"method": "r²SCAN+rVV10", "program": "our DFT code", "energy_above_hull_meV_per_atom": 19, "magnetic_order": "none"}, "notes_on_the_results": {"notes": ["The remaining notes are on the crystal's structure and ground state.", "Another structure of this formula, one from Alexandria in space group C2/m, lies 14 meV per atom below the crystal."]}, "run_times": {"this_property": ["Our DFT code, r²SCAN+rVV10 single point with Bader charges (3 atoms, 2,916 k-points): 29 s on 4 vCPUs (Intel Xeon)."]}}